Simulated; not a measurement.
{"film": "amorphous InGaZnO₄ of low density (5.53 g/cm³)", "defect": "an oxygen vacancy", "method": "Plane-wave PAW DFT in VASP 6.6.1, with the potentials In_d, Ga_d_GW, Zn, O and H, at 450 eV, in a periodic amorphous cell of about 72 metal atoms, made self-consistent at the one k-point (¼, ¼, ¼). Each run begins with a rough one in PBEsol, which in a charged cell gives a BRMIX warning, as it starts from neutral atoms. Every run is a single point at a structure that r²SCAN relaxed in our DFT code, in a cell that a learned potential had quenched. A defect's structure is a minimum from a search about one site. It needn't be the lowest there, nor its charge the stable one. The cell has one defect for about 100 O, and a uniform background cancels any charge. Its O are matched to the perfect film's by the least movement, which also names any vacant site, and a distance from the defect is from the nearest of that site and its H. r²SCAN and LAK are meta-GGAs, and HSE06 is a screened hybrid. A quadrupole coupling, as NMR sees it, is C_Q = eQV_zz/h, where V_zz is the largest principal value in size of the electric field gradient at the nucleus, with the atoms at rest and no spin. η is that tensor's asymmetry, from 0 to 1, and near 1 the sign of C_Q means little. Q is 2.85783 for ²H, −25.58 for ¹⁷O, 772 for ¹¹⁵In, 107 for ⁷¹Ga and 122 for ⁶⁷Zn, in mb (Pyykkö, Mol. Phys. 116, 1328, 2018), the last good to 8%. The cores are frozen, so their polarisation is left out. The atoms described are any H, any hydroxyl's O, the nearest metal to any H on metal and, where electrons are trapped, the nearby metal or pair of metals whose spheres gain most s electrons in r²SCAN. Beside an H, those must also match the metals that hold the electrons in our DFT code. If that leaves no O or no metal, the most changed one is added, which is that within 4 Å whose 1s level the defect moves most, up or down. In, Ga and Zn count as bonded to O within 2.65, 2.35 and 2.5 Å, and to H within 2.45, 2.2 and 2.25, and H to O within 1.3.", "film's_making": "The film is modelled by 8 cubic, periodic and stoichiometric cells of 168 atoms, with no surface and no hydrogen of their own. A learned potential cooled each from a melt, at 10 K/ps from 1,900 to 700 K, in a swollen box that it then released, which left it less dense, with wider voids. r²SCAN relaxed the cells to zero pressure, though a cube keeps a shear stress of about 1 GPa, and aged them: it put a vacancy (neutral, and +2) or a proton at each O, or a hydride beside each metal atom, relaxed, undid that and relaxed again, and kept any form that was over 0.04 eV lower with no O–O or metal–metal bond. A wider search can still find lower ones. A sputtered or ALD film isn't made so, and its structure may differ.", "known_errors": "Against PySCF's r²SCAN with all electrons in 11 small molecules, the gradients at In, Ga and Zn were on average 10 to 12% too small with the usual potentials, and 2 to 4% with semicore ones, which free the next s and p shells. With either they were about 4% too small at O, and 3% too large at H. In four cells of amorphous InGaZnO₄, semicore potentials raised In's by 10%, Ga's by 9% and Zn's by 4%. No value here is corrected for that. In five defects' cells with the usual potentials, a cutoff of 600 eV or four k-points moved an element's in r²SCAN by under 1% on average. No larger cell was tried, and no second code has repeated a film.", "lab_check": "Against seven measured couplings of Zn, Ga and O in crystalline oxides and hydroxides, r²SCAN's median miss was 20%, which misses our bar of 15%, LAK's 20% and HSE06's 18%. r²SCAN's were 20 to 26% too small at three Ga, 43% at the one Zn, and up to 17% too large at three O. With semicore potentials, which we tried afterwards, its median miss was 18%. We found none at In or H, or in a film.", "series": "Quadrupole couplings: oxygen vacancies in amorphous InGaZnO₄ of low density (5.53 g/cm³)", "cell": {"name": "cell 7, site 120", "atoms_with_no_defect": "In24 Ga24 Zn24 O96", "side_Å": 13.14, "film's_density_g/cm³": 5.53}, "charge": "+2", "metals_about_the_vacant_site_in_the_perfect_film": "Ga2Zn", "atoms_within_4_Å_of_the_defect_or_described_below,_by_their_numbers_in_this_cell,_xyz_in_Å": "the vacant site: 0.00 0.00 0.00; O 91: 0.83 1.42 0.48; Ga 28: 1.77 0.11 -0.31; Zn 49: -0.83 1.06 1.50; Ga 25: -0.90 -0.97 -1.62; O 158: 1.05 -1.18 -1.55; O 90: -0.73 0.75 -2.31; O 126: -2.12 1.40 0.16; O 89: -2.13 -1.55 -0.33; O 165: 2.52 -0.80 1.09; Ga 43: -2.30 1.66 -1.66; O 81: -0.05 -3.30 -0.38; O 80: 2.92 0.64 -1.59; O 93: -0.88 0.25 3.29; Ga 26: 1.49 -3.10 -1.36; Ga 46: 2.08 -0.19 -3.12; In 5: 1.21 3.28 1.43; O 125: -0.57 2.77 2.55; O 142: -1.48 -2.17 -2.88", "nuclei": [{"nucleus": "¹⁷O of atom 158", "is": "the most changed O within 4 Å", "neighbours_(and_how_many_O_each_metal_has)": "Ga at 1.93 Å (4 O), Ga at 1.96 Å (4 O), Ga at 1.97 Å (4 O), Ga at 2.13 Å (5 O)", "from_the_defect_Å": 2.21, "in_the_perfect_film": "Ga at 1.89 Å (4 O), Ga at 1.92 Å (5 O), Ga at 2.05 Å (5 O), Ga at 2.07 Å (6 O)", "moved_from_there_Å": 0.37, "in_the_perfect_film_in_r²SCAN": {"C_Q_MHz": -2.24, "η": 0.72}, "C_Q_MHz": {"r²SCAN": -1.77, "LAK": -1.74, "HSE06": -1.76}, "η": {"r²SCAN": 0.8, "LAK": 0.75, "HSE06": 0.88}}, {"nucleus": "⁷¹Ga of atom 28", "is": "the most changed metal within 4 Å", "neighbours": "O at 1.80, 1.81, 1.83 and 1.93 Å; nearest metal Ga at 2.85 Å", "from_the_defect_Å": 1.8, "in_the_perfect_film": "O at 1.84, 1.85, 1.90, 1.92 and 2.05 Å; nearest metal Ga at 2.87 Å", "moved_from_there_Å": 0.12, "in_the_perfect_film_in_r²SCAN": {"C_Q_MHz": -12.0, "η": 0.21}, "C_Q_MHz": {"r²SCAN": 23.2, "LAK": 23.2, "HSE06": 24.1}, "η": {"r²SCAN": 0.56, "LAK": 0.56, "HSE06": 0.57}}], "other_atoms_within_4_Å": {"columns": "the atom (and its neighbours), its distance from the defect in Å, C_Q in MHz in the perfect film in r²SCAN, the same here in r²SCAN, LAK and HSE06, and η here in r²SCAN", "rows": ["O 91 (InGaZn, was In2GaZn) 1.72 -2.75 5.40 5.01 5.60 0.71", "Zn 49 (4 O) 2.01 30.4 20.1 20.5 20.5 0.94", "Ga 25 (4 O, was 6 O) 2.09 30.0 19.8 19.9 20.5 0.80", "O 90 (Ga3, was InGa3) 2.54 -3.64 -4.98 -4.75 -5.13 0.97", "O 126 (InGaZn) 2.55 -4.48 4.72 4.34 4.97 0.65", "O 89 (InGaZn) 2.66 3.98 -4.83 -4.69 -4.89 0.72", "O 165 (InGaZn) 2.86 3.87 4.32 3.96 4.53 0.04", "Ga 43 (5 O, was 4 O) 3.28 -18.4 -16.7 -16.9 -17.5 0.40", "O 81 (InGa2, was InGa3) 3.32 3.85 5.57 5.25 5.75 0.49", "O 80 (Ga2Zn, was Ga3Zn) 3.39 4.28 5.18 4.79 5.40 0.23", "O 93 (InGaZn2) 3.42 2.87 2.70 -2.67 2.76 0.97", "Ga 26 (4 O) 3.69 19.0 26.1 26.1 27.3 0.13", "Ga 46 (5 O) 3.76 7.7 17.7 17.8 18.4 0.29", "In 5 (5 O) 3.78 410 333 327 349 0.24", "O 125 (In2Zn2) 3.81 1.45 -1.74 -1.73 -1.79 0.86", "O 142 (In2GaZn) 3.90 1.27 2.02 1.93 2.14 0.54"]}, "run_times": ["r²SCAN ground state, with core levels and field gradients, in VASP, 2 runs (167 to 168 atoms): 681 to 685 s each on 16 vCPUs (AMD EPYC, Intel Xeon).", "LAK ground state, with core levels and field gradients, in VASP (167 atoms): 899 s on 16 vCPUs (Intel Xeon).", "HSE06 ground state, with core levels and field gradients, in VASP (167 atoms): 3,528 s on 16 vCPUs (Intel Xeon)."]}